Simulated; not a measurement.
{"formula": "GaAlO3", "space_group": "C2/m", "property": "point defect", "of": {"defect": "Si on Al's site"}, "method": {"name": "HSE06 supercell at one k-point, with the atoms relaxed from where r²SCAN left them after a search in PBEsol, and corrected for its size, with r²SCAN's changes of energy in a larger supercell of 190 atoms", "program": "VASP 6.6.1, with our DFT code for the band gap and the permittivities, and pydefect 0.10.1 for the correction", "known_error": "Twenty donors' levels were 0.13 eV from measured ones on average, but the eight deeper than 0.1 eV were 0.3 off and the worst 1.2; those tests had no larger supercell and no relaxation in the hybrid."}, "notes": ["Charges from +1 to −1 were calculated, in a supercell of 100 atoms whose images lie 10.3 Å apart. There, at one mean-value k-point, away from Γ, VASP relaxed 17 defect structures with PBEsol, and then, with r²SCAN, the best at each charge that the defect held. A relaxation stops, often at its first step in the second functional, once it is predicted to gain under 4 meV more in the first or 8 meV in the second, and that gain is counted. One that runs out of steps may have up to 50 meV left. The size correction (after Kumagai and Oba) uses a static permittivity of 8.4 to 11.1 by axis.", "Only the nearest neighbours are listed, so longer bonds may be left out.", "The remaining notes are on the crystal's structure and ground state.", "The gap in r²SCAN is typically 20 to 30% too narrow, by our tests."], "caution": "Some of these results are doubtful; see the notes after them.", "values": {"host_band_gap_eV": 5.19, "stable_charges": [1, 0], "further_charges_may_be_stable": true, "transition_levels": [{"charges": "+1/0", "above_valence_band_eV": null, "below_conduction_band_eV": null}]}, "structure": {"cell": {"a": 12.003, "b": 2.954, "c": 5.724, "beta": 104.26}, "sites": [["Ga", "4i", 0.0915, 0, 0.2969], ["Al", "4i", 0.3399, 0, 0.1816], ["O", "4i", 0.1651, 0, 0.6174], ["O", "4i", 0.1751, 0, 0.0611], ["O", "4i", 0.4988, 0, 0.2409]], "relaxed_in": "r²SCAN", "starting_structure": "an ordered model of a disordered alloy, made by putting other elements into a structure from the Materials Project or the Crystallography Open Database and relaxing it with the learned potential PET-OMat"}, "ground_state": {"method": "r²SCAN", "program": "our DFT code", "energy_above_hull_meV_per_atom": 2, "magnetic_order": "none"}, "notes_on_the_results": {"notes": ["VASP then relaxed the perfect cell and three of the defect's structures in HSE06, on the same lattice. The perfect cell's atoms moved by up to 0.01 Å, which gained 0.04 eV, and the defect's structures were given the same moves beforehand. The valence-band top is the perfect cell's highest level, moved by r²SCAN's step from its k-point to the true top. The gap of 5.19 eV is HSE06's by our DFT code on r²SCAN's structure, plus the 0.05 eV by which relaxing widened it at the cell's k-point.", "With r²SCAN, VASP also relaxed the states that are stable or nearly so in a larger supercell, of 190 atoms whose images lie 13.1 Å apart, and corrected them likewise. That changed their energies by −0.03 eV at +1 and +0.07 eV at −1. HSE06 wasn't run in that cell, and its energies at those charges are given the same changes.", "As the Fermi level rises through the gap, the defect's charge goes from +1 to 0. (+1/0) isn't settled: at a charge of 0, the search for a trapped electron found only one that has at most a quarter of its orbital on any one atom, and whose depth this method can't give. Such a carrier can still be a small polaron that one atom shares with its neighbours. By r²SCAN or r²SCAN+rVV10, with the self-interaction taken out, most that we examined had over two thirds of their orbital on seven atoms. It isn't known whether the defect can turn negative.", "Counting from the valence-band top, the study from r²SCAN's energies, in HSE06's gap of 5.14 eV on r²SCAN's structure, has (+1/0) not settled.", "At a charge of +1, it has 6 O at 1.76 to 1.90 Å, where Al had 6 O at 1.86 to 2.01 Å.", "In HSE06 some of the charge is in a band at a charge of 0, so that state is left out.", "The defect's own relaxation in HSE06 gained 0.01 eV at +1 and 0.04 eV at −1.", "At a charge of −1 the extra electrons spread widely from each of the search's usual starting structures that settled in PBEsol, whose conduction band lies too low. So four distorted starting structures were relaxed again at a k-point where that band lies 0.82 eV higher. The lowest structure that kept those electrons localised was relaxed in r²SCAN at the usual k-point, and kept them there too.", "These further numbers aren't settled. A state at a charge of 0 isn't counted, since some of the charge is in a band. If it is counted, then by HSE06's own states, at +1, 0 and −1, (+1/0) lies 0.20 eV inside the conduction band. The energy of an electron in a wide orbital depends on the cell. At its one k-point, the perfect crystal's lowest empty level lies 0.62 eV above the conduction-band bottom, and the electron gains up to 0.13 eV by exchange with itself.", "HSE06 often makes so wide a gap too narrow, by a few tenths of an eV or, in the widest, by over 2 eV, so levels may lie further from one edge or both than is given, and one just inside the true gap may be missed."]}, "run_times": {"this_property": ["Our DFT code, r²SCAN single point (10 atoms, 96 k-points): 6 s on 4 vCPUs (AMD EPYC).", "Our DFT code, HSE06 single point with band energies (10 atoms, 80 k-points, bands at 3 k-points): 32 s on 16 vCPUs (AMD EPYC).", "Our DFT code, r²SCAN single point with band energies (10 atoms, 200 k-points, bands at 4 k-points): 9 s on 4 vCPUs (AMD EPYC).", "Our DFT code, r²SCAN DFPT Γ-point phonons, permittivity and Born charges with their ground state (10 atoms, 96 k-points, further k-points of its own for the field's response): 14 s on 16 vCPUs (AMD EPYC).", "pydefect, finite-size charge corrections, 27 runs: 2 to 3 s each on 4 vCPUs, summing to 66 s.", "Its runs, timed or not, include those on the perfect crystal, and the semilocal search for the defect's structures."]}}